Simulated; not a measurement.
{"formula": "ScPd4Au4", "space_group": "I4/mmm", "property": "electric field gradients and quadrupole couplings", "method": {"name": "r²SCAN", "program": "our DFT code", "known_error": "These runs use's own PAW data, which differ from the ground state's."}, "notes": ["The gradients are for atoms at rest. Vzz is the tensor's principal value of largest size. A coupling is the size of eQVzz/h, for the isotope's tabulated quadrupole moment Q (Stone, IAEA, INDC(NDS)-0833, 2021).", "Spin–orbit coupling is left out, which can move the gradients at and beside Au. In our tests it moved some heavy elements' by next to nothing, and Bi's in Bi₂Se₃ by over half."], "caution": "Some of these results are doubtful; see the notes after them.", "structure": {"cell": {"a": 8.447, "c": 4.132}, "sites": [["Sc", "2a", 0, 0, 0], ["Pd", "8i", 0.331, 0, 0], ["Au", "8h", 0.3328, 0.3328, 0]], "relaxed_in": "r²SCAN", "starting_structure": "a calculated one, made by putting other elements into a structure from the Materials Project or the Crystallography Open Database and relaxing it with the learned potential PET-OMat"}, "values": {"sites": {"Sc": {"Vzz_1e21_V_per_m2": 0.08, "asymmetry": 0.0, "isotope": "45Sc", "quadrupole_coupling_size_MHz": 0.436, "highest_NQR_line_MHz": 0.093}, "Pd": {"Vzz_1e21_V_per_m2": 4.91, "asymmetry": 0.23, "isotope": "105Pd", "quadrupole_coupling_size_MHz": 78.4, "highest_NQR_line_MHz": 23.3}, "Au": {"Vzz_1e21_V_per_m2": -11.1, "asymmetry": 0.12, "Vzz_axis": "at right angles to c", "isotope": "197Au", "quadrupole_coupling_size_MHz": 146, "highest_NQR_line_MHz": 73.4}}}, "ground_state": {"method": "r²SCAN", "program": "our DFT code", "energy_above_hull_meV_per_atom": 7, "magnetic_order": "none"}, "notes_on_the_results": {"notes": ["Among the atoms of Au, Vzz lies along 2 different directions.", "By Löwdin's projections in our DFT code, Au's d orbitals hold 9.69 electrons, and dxy + dx²−y² − (dxz + dyz)/2 − dz² is −0.02, with z along the axis of Vzz. These counts move charge from anions to cations, so they compare only between sites with like neighbours, and to about 0.03 electron. A positive imbalance makes Vzz more positive, but uneven p orbitals, which aren't counted, often outweigh it.", "The gradient at Pd is what is left of large parts that cancel. In our repeats of gradients over 0.3 × 10²¹ V/m² that passed our other checks, our DFT code's and VASP's sizes differed by over a quarter at 3 of 36 sites of Pd.", "The gradient at Au is less sure than the known error says. Those of linear gold(I) were 11 to 38% too small, and those of square-planar gold(III) up to 1.9 mm/s off, most of all where the measured one is near zero.", "At Sc and Pd, a coarser mesh of k-points may change the gradient by up to a quarter, or by 0.04 × 10²¹ V/m² where it is small."]}, "run_times": {"this_property": ["Our DFT code, r²SCAN single point with electric field gradients (9 atoms, 2,880 k-points): 75 s on 4 vCPUs (Intel Xeon).", "Our DFT code, r²SCAN single point with electric field gradients on a coarser k-mesh as a check (9 atoms, 1,296 k-points): 78 s on 4 vCPUs (Intel Xeon).", "Our DFT code, r²SCAN single point (9 atoms, 648 k-points): 30 s on 4 vCPUs (AMD EPYC).", "Together these used 12 vCPU-minutes."]}}